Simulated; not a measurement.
{"formula": "Y2Fe3Rh2B4", "space_group": "Fmmm", "property": "orbital make-up of the electronic states", "method": {"name": "r²SCAN, with Löwdin's projections of the states", "program": "our DFT code", "known_error": "In our tests on 61 crystals, our DFT code and VASP agreed within 0.05 eV on a centre and 1 point on a share nine times in ten, but another choice of orbitals often changes a share by 10 to 60% of itself, and typically moves a centre by 0.1 eV, or by 0.3 for an early metal's d and 0.7 for a metal's p."}, "notes": ["Our DFT code projects the states on free atoms' orbitals, made orthogonal by Löwdin's method, and our own script averages over energy, so counts and shares are approximate.", "A shell's centre is the mean energy of the middle 80% of its filled states, over all its element's atoms, and its marks are the means around their 10% and 90% points. Its count includes its share of the bonds, so a formally empty shell has one too.", "Energies are from the Fermi level, and states are counted down to −12 eV, or −17 for Y 4d and B 2p. A shell may have gaps between its marks, so its centre is a mean and needn't be a level. Weight in a distant band can pull a mark far out, and the centre too.", "Densities of states are of both spins, and are converged to about 5%, except beside narrow peaks and in dips. Those at the Fermi level are averaged over about 0.1 eV, so beside a steep edge they take in its tail.", "The rest of the states lies in shells that aren't named, such as most elements' outer s, or in no orbital, as between the atoms. Most metals' empty p shells aren't projected on, so their neighbours' counts and shares take in part of that weight.", "The d shell of Y is wide enough to take in part of the neighbours' states, so its weight in the filled states and at the Fermi level can be too high.", "The remaining notes are on the crystal's structure and ground state.", "r²SCAN puts the magnetic metals Cr, Fe and Co too low in energy beside many of their compounds, so one that has been made can seem unstable, most of all where that element is among its competing phases.", "r²SCAN can give a metal moments that are too large, or that the real one lacks, and can choose the wrong order."], "values": {"filled_shells": {"Y 4d": {"electrons_per_atom": 2.0, "centre_eV": -3.09, "lower_mark_eV": -7.4, "upper_mark_eV": -0.6}, "Fe 3d": {"electrons_per_atom": 6.8, "centre_eV": -2.21, "lower_mark_eV": -4.6, "upper_mark_eV": -0.6}, "Rh 4d": {"electrons_per_atom": 8.2, "centre_eV": -3.29, "lower_mark_eV": -6.0, "upper_mark_eV": -1.1}, "B 2p": {"electrons_per_atom": 2.6, "centre_eV": -3.52, "lower_mark_eV": -5.9, "upper_mark_eV": -1.2}}, "states_at_the_fermi_level_per_eV_per_atom": 0.15, "mean_states_per_eV_per_atom_in_ranges_from_the_fermi_level": {"−1.5 to 0 eV": 0.8, "−0.3 to 0 eV": 0.34, "0 to 0.3 eV": 0.17, "0 to 1.5 eV": 0.49}, "shares_at_the_fermi_level_percent": {"Fe 3d": 55, "Y 4d": 18, "B 2p": 11, "Rh 4d": 8, "the rest": 8}, "states_at_the_fermi_level_per_eV_per_atom_of_its_element": {"Y 4d": 0.15, "Fe 3d": 0.3, "Rh 4d": 0.067, "B 2p": 0.047}}, "structure": {"cell": {"a": 5.312, "b": 9.163, "c": 11.084}, "sites": [["Y", "8i", 0, 0, 0.3531], ["Fe", "4a", 0, 0, 0], ["Fe", "8f", 0.25, 0.25, 0.25], ["Rh", "8e", 0.25, 0.25, 0], ["B", "16m", 0, 0.1576, 0.1405]], "relaxed_in": "r²SCAN", "starting_structure": "a calculated one from the Open Quantum Materials Database"}, "ground_state": {"method": "r²SCAN", "program": "our DFT code", "energy_above_hull_meV_per_atom": 95, "magnetic_order": "antiferromagnetic"}, "notes_on_the_results": {"notes": ["Within 1.5 eV of the Fermi level the density of states, per eV and atom and averaged over about 0.1 eV, is highest (1.17) at −0.90 eV. Within 1.5 eV of the Fermi level it is lowest (0.13) at +0.05 eV."]}, "run_times": {"this_property": ["Our DFT code, r²SCAN single point with density of states (22 atoms, 256 k-points, 1,176-point k-mesh for the density of states, spin-polarised): 1.9 min on 16 vCPUs (AMD EPYC)."]}}